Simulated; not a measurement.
{"formula": "DyVO4", "space_group": "I4_1/amd", "property": "the elastic constants, and the bulk, shear and Young's moduli", "method": {"name": "small strains, starting from the crystal as relaxed in r²SCAN+rVV10", "program": "our DFT code", "run_in": "r²SCAN+rVV10", "as_run": ["Our DFT code strained the relaxed crystal, in r²SCAN+rVV10."], "in_general": "The cell is strained slightly along each independent direction, its atoms are relaxed, and the elastic constants are read from the stresses, in the ground state's own method and magnetic order. The moduli are Hill's means for a dense polycrystal at 0 K. They say how a perfect crystal gives at first, and nothing of when it yields or breaks. Our DFT code, VASP or ABINIT gives the forces and stresses, and our own scripts fit the constants to them. Outside our DFT code they also relax the atoms, and they correct VASP's stress for its cutoff.", "caveats": ["Our PAW files hold the 4f electrons of Dy in the core, as those of a trivalent ion, so its 4f moments and levels are left out unless a method treats that shell by name."]}, "notes": ["Our DFT code strained the relaxed crystal, in r²SCAN+rVV10."], "caution": "Some of these results are doubtful; see the notes after them.", "values": {"bulk_modulus_in_GPa": 151, "shear_modulus_in_GPa": 55, "Young's_modulus_in_GPa": 147}, "structure": {"origin_choice": 2, "cell": {"a": 7.095, "c": 6.258}, "sites": [["Dy", "4a", 0, 0.75, 0.125], ["V", "4b", 0, 0.25, 0.375], ["O", "16h", 0, 0.0655, 0.2006]], "relaxed_in": "r²SCAN+rVV10", "starting_structure": "a measured one from the Crystallography Open Database"}, "notes_on_the_results": {"notes": ["Elastic constants in GPa (atoms relaxed under strains of about 1%, x along a and y in the plane of a and b): C₁₁ = 277, C₁₂ = 54.0, C₁₃ = 93.1, C₃₃ = 337, C₄₄ = 50.3, C₆₆ = 17.1.", "A polycrystal, by Hill's mean: bulk modulus 151 GPa, shear modulus 54.9 GPa, Young's modulus 147 GPa, Poisson's ratio 0.34. The crystal is so anisotropic that the mean is only a rough guide, since Reuss's and Voigt's bounds put the shear modulus between 42.8 and 67.0 GPa."]}, "run_times": {"this_calculation": ["Our DFT code, r²SCAN+rVV10 relaxation in a fixed cell for the elastic constants, 4 runs (12 atoms, 5×5×5 k-mesh): from 10 s (4 steps) to 2.0 min (6 steps) on 16 vCPUs, summing to 3.3 min."]}}